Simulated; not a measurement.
{"formula": "AgCrPuO6", "space_group": "P-31c", "property": "magnetic ground state among collinear orders", "method": {"name": "r²SCAN", "program": "dft", "known_error": "On compounds of Ce, Yb and the actinides in our tests, it told rightly whether a magnet has a net moment or is an antiferromagnet in 29 of 41, and gave moments to 30 of 43 that have no magnetic order."}, "notes": ["The moments are spins alone, and a site's is that within a sphere whose radius is about 0.4 of its atom's shortest bond.", "The values with spin–orbit coupling rest on a further run, with no atom moved and the spins started along c. All the others leave it out. A small change in an actinide's spin doesn't show that the coupling matters little.", "The polarisation is averaged over about 0.1 eV.", "A partly filled 5f shell has several states in r²SCAN, and a calculation can end in one that is up to 0.1 eV per atom above the lowest, with another gap and another ranking of the magnetic orders.", "The moments on plutonium are the spins alone, without the orbital moment, which opposes the spin and is usually as large or larger. The real moments on plutonium, and their order, may be quite different, or they may vanish.", "The fillings of the 5f orbitals in these states weren't compared, so some of the difference between them may not be a coupling of the spins.", "Without a U, r²SCAN can turn an insulating oxide or halide with moments into a metal.", "r²SCAN can give a metal moments that are too large, or that the real one lacks, and can choose the wrong order."], "caution": "Some of these results are doubtful; see the notes after them.", "structure": {"cell": {"a": 5.229, "c": 9.504}, "sites": [["Ag", "2b", 0, 0, 0], ["Cr", "2c", "1/3", "2/3", 0.25], ["Pu", "2d", "2/3", "1/3", 0.25], ["O", "12i", 0.0149, 0.3724, 0.1399]], "relaxed_in": "r²SCAN", "starting_structure": "a calculated one from the Alexandria database"}, "values": {"magnetic_order": "ferrimagnetic", "kind_of_order_is_decided_in_this_method": true, "net_moment_μB_per_formula_unit": 3.0, "magnetisation_T": 0.31, "site_moments_μB": {"Ag": -0.26, "Cr": 1.81, "Pu": 1.69, "O": -0.16}, "spin_polarisation_at_fermi_level_percent": 100, "whole_band_gap_of_the_insulating_spin_eV": 1.7, "with_spin_orbit": {"sizes_of_spin_moments_μB": {"Ag": 0.24, "Cr": 1.82, "Pu": 1.48, "O": 0.13}, "net_spin_moment_μB_per_formula_unit": 2.93}, "without_it_on_the_same_k_points": {"sizes_of_spin_moments_μB": {"Ag": 0.26, "Cr": 1.81, "Pu": 1.69, "O": 0.16}, "net_spin_moment_μB_per_formula_unit": 3.0}, "list_of_orders": [{"order": "parallel spins on Cr and Pu with Ag opposed", "energy_meV_per_magnetic_atom": 0}, {"order": "spins opposed in none of the Cr–Pu pairs at 3.02 Å and all at 4.75 Å", "energy_meV_per_magnetic_atom": 34}, {"order": "spins opposed in 1/3 of the Cr–Pu pairs at 3.02 Å and all at 4.75 Å", "energy_meV_per_magnetic_atom": 64}, {"order": "Cr opposed to Pu (spins opposed in all of the Cr–Pu pairs at 3.02 Å and all at 4.75 Å) (0.7 μB on Pu)", "energy_meV_per_magnetic_atom": 74}]}, "ground_state": {"method": "r²SCAN", "program": "dft", "energy_above_hull_meV_per_atom": 180}, "notes_on_the_results": {"notes": ["By their coarse meshes of k-points, the list's energies can be several meV off.", "This is the lowest state found from 21 collinear starts. The list's distances and energies, per Cr or Pu atom, are from rougher runs with fewer k-points, on the structure relaxed from parallel spins. With the two compared states relaxed and with the full k-points, the best other state whose large spins aren't parallel lies 30 meV per Cr or Pu atom higher. The list leaves out further states, from +80 up.", "The Cr ions lie on a symmetry axis and, by a rough count from the net moment, may have their d level partly filled, and no run started from a Jahn–Teller distortion that alternates from ion to ion. So r²SCAN could have missed a gap that needs such a distortion, or an order of the orbitals or charges.", "It is a half-metal, with its gap in the minority spin. r²SCAN puts the filled 5f levels of plutonium too high and the empty ones too low, which can close a gap, and then makes its magnetic order and spin polarisation unreliable."]}}